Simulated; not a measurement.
{"material": "amorphous Ta₀.₇Y₀.₃O₂.₂ on SiGe", "family": "amorphous insulators on silicon, germanium and other cubic channels", "design": {"channel": "SiGe", "host": "Ta", "guest": "Y", "share": 0.3, "nitrogen": 0}, "what": "one periodic stack of amorphous Ta₀.₇Y₀.₃O₂.₂ and SiGe(001), with two interfaces", "formula": "Ta25Y11Ge44O95Si44", "method": "A stack is periodic, with two abrupt interfaces on SiGe(001), and has no native oxide, interlayer, hydrogen or fixed charge. The insulator has just enough extra anions to take the electrons of the faces' cut bonds. The channel is an unstrained, ordered cell of eight atoms, and not a random alloy. The insulator was melted and quenched between the faces by the learned potential PET-MAD, with every mass set to 25 u, under restraints that keep the channel whole, its back bonds free of anions, the anions apart and the film unpolarised. Then r²SCAN relaxed it for up to about eight steps at one k-point, with the channel's inner planes held, and lined up the two sides by the potentials at their atoms. The insulator's edges are medians over 6 cells of the glass alone, which PET-MAD quenched and r²SCAN relaxed. They are from PBE0 with 1/ε∞ of exact exchange, in one snapshot of PET-MAD's zero-point and 300 K vibrations. The channel's edges are HSE06's at r²SCAN's lattice, with the valence edge raised as spin–orbit coupling raises r²SCAN's. The code is our DFT code, but for the channel's lattice and spin–orbit shift and the glass's ε∞, which are VASP's.", "check_against_measurements": {"summary": "This method failed its check, against internal photoemission from one group on 12 channels and photoemission from seven groups on silicon. Between channels, a change in the insulator's conduction edge over the channel's valence edge was 0.68 eV off (root mean square), where 0.5 was allowed and predicting no change gives 0.70. A change of insulator was 0.69 eV off for electrons, against 0.64, and 0.87 for holes, against 0.92. Without silica, both were about twice as far off as predicting no change. Against internal photoemission, the conduction edges of insulators other than silica lay 0.5 eV too low on silicon, on average, and 0.5 eV too high on germanium. Barriers for holes were 0.7 eV too high on average, and Al₂O₃'s and HfO₂'s on silicon 0.9 to 2.3 eV too high. Nine of the alloy channels weren't compared, SiGe among them. The channel's gap, which the barrier for electrons subtracts, is unchecked, as are the density, the permittivity and the bonds.", "properties": {}}, "caveats": ["The potential feels no long-range field, and it sets where the ions near the interface end up, and so the interface's dipole. Melting eight pairs again in r²SCAN moved their mean barriers by up to 0.7 eV, and the standard errors leave that out.", "A stack has a gap if r²SCAN gives it over 0.3 eV at its one k-point. The others are averaged in, and the mean is unsound if they are the majority.", "By our own rule, a cell is partly crystallised if its cations' strongest Bragg peak is over half a perfect crystal's. Glassy ones have 0.15 to 0.4 of it, and some lie between.", "The hybrid's gaps of these glasses can miss those of real films by about 2 eV either way. Silica's is 9.9 eV against a measured 8.9 (Afanas'ev and Stesmans, 2000)."], "this_stack": {"electron_barrier_ev": 1.36, "hole_barrier_ev": 3.615, "r2scan_gap_at_one_k_point_ev": 0.978}, "mean_of_all_stacks": {"electron_barrier_ev": 1.37, "hole_barrier_ev": 3.604, "percent_with_a_gap": 100.0}, "partly_crystallised": false, "strongest_bragg_peak_of_the_cations": 0.239, "mean_atom_of_the_channel_faces": {"bonds_to_insulator_anions": 2.0, "bonds_to_insulator_cations": 0.0, "bonds_along_the_face": 0.0, "share_with_under_four_bonds": 0.0}, "largest_force_left_ev_angstrom": 0.147, "quench_ps": 13.8, "structure_from_learned_potential": {"lattice_angstrom": [[11.106, 0.0, 0.0], [0.0, 11.106, 0.0], [0.0, 0.0, 31.914]], "sites_fractional": [["Si", 0.0374, 0.0246, 0.4388], ["Ge", 0.2565, 0.2313, 0.4454], ["Si", 0.9853, 0.4895, 0.435], ["Ge", 0.2711, 0.7664, 0.4384], ["Si", 0.4872, 0.9709, 0.4396], ["Ge", 0.783, 0.2841, 0.4302], ["Si", 0.5489, 0.5218, 0.4395], ["Ge", 0.7383, 0.7502, 0.4331], ["Si", 0.1312, 0.3723, 0.3975], ["Ge", 0.3904, 0.1234, 0.3963], ["Si", 0.1288, 0.879, 0.394], ["Ge", 0.3907, 0.6195, 0.3967], ["Si", 0.6294, 0.3851, 0.3898], ["Ge", 0.8918, 0.124, 0.3937], ["Si", 0.616, 0.8768, 0.3899], ["Ge", 0.8854, 0.6315, 0.3915], ["Si", 0.0109, 0.2529, 0.3496], ["Ge", 0.2534, 0.0059, 0.35], ["Si", 0.0088, 0.7553, 0.3491], ["Ge", 0.2508, 0.5011, 0.3521], ["Si", 0.5064, 0.251, 0.3499], ["Ge", 0.7499, 0.0043, 0.3502], ["Si", 0.5002, 0.7472, 0.3481], ["Ge", 0.7532, 0.5089, 0.3471], ["Si", 0.1223, 0.125, 0.3045], ["Ge", 0.3778, 0.375, 0.3045], ["Si", 0.1223, 0.625, 0.3045], ["Ge", 0.3778, 0.875, 0.3045], ["Si", 0.6223, 0.125, 0.3045], ["Ge", 0.8778, 0.375, 0.3045], ["Si", 0.6223, 0.625, 0.3045], ["Ge", 0.8778, 0.875, 0.3045], ["Si", 0.0027, 0.0, 0.261], ["Ge", 0.2472, 0.25, 0.261], ["Si", 0.0027, 0.5, 0.261], ["Ge", 0.2472, 0.75, 0.261], ["Si", 0.5027, 0.0, 0.261], ["Ge", 0.7472, 0.25, 0.261], ["Si", 0.5027, 0.5, 0.261], ["Ge", 0.7472, 0.75, 0.261], ["Si", 0.1223, 0.375, 0.2175], ["Ge", 0.3778, 0.125, 0.2175], ["Si", 0.1223, 0.875, 0.2175], ["Ge", 0.3778, 0.625, 0.2175], ["Si", 0.6223, 0.375, 0.2175], ["Ge", 0.8778, 0.125, 0.2175], ["Si", 0.6223, 0.875, 0.2175], ["Ge", 0.8778, 0.625, 0.2175], ["Si", 0.0027, 0.25, 0.174], ["Ge", 0.2472, 0.0, 0.174], ["Si", 0.0027, 0.75, 0.174], ["Ge", 0.2472, 0.5, 0.174], ["Si", 0.5027, 0.25, 0.174], ["Ge", 0.7472, 0.0, 0.174], ["Si", 0.5027, 0.75, 0.174], ["Ge", 0.7472, 0.5, 0.174], ["Si", 0.1223, 0.125, 0.1305], ["Ge", 0.3778, 0.375, 0.1305], ["Si", 0.1223, 0.625, 0.1305], ["Ge", 0.3778, 0.875, 0.1305], ["Si", 0.6223, 0.125, 0.1305], ["Ge", 0.8778, 0.375, 0.1305], ["Si", 0.6223, 0.625, 0.1305], ["Ge", 0.8778, 0.875, 0.1305], ["Si", 0.0045, 0.0021, 0.0852], ["Ge", 0.2515, 0.2483, 0.0887], ["Si", 0.9943, 0.5027, 0.0889], ["Ge", 0.2494, 0.7528, 0.0874], ["Si", 0.5032, 0.9981, 0.0862], ["Ge", 0.7521, 0.2516, 0.0854], ["Si", 0.5021, 0.4993, 0.0868], ["Ge", 0.7359, 0.7594, 0.0855], ["Si", 0.1159, 0.3708, 0.0505], ["Ge", 0.3916, 0.1357, 0.0453], ["Si", 0.1339, 0.8814, 0.0427], ["Ge", 0.3775, 0.6265, 0.0444], ["Si", 0.6238, 0.3795, 0.0432], ["Ge", 0.8853, 0.1305, 0.0399], ["Si", 0.6046, 0.8749, 0.0359], ["Ge", 0.8686, 0.6303, 0.0468], ["Si", 0.0358, 0.2428, 0.999], ["Ge", 0.2509, 0.0349, 0.9988], ["Si", 0.0168, 0.7343, 0.0096], ["Ge", 0.2192, 0.5145, 0.0092], ["Si", 0.5294, 0.2385, 0.9996], ["Ge", 0.736, 0.02, 0.9981], ["Si", 0.4829, 0.7292, 0.9908], ["Ge", 0.7142, 0.5395, 0.0006], ["O", 0.3669, 0.1586, 0.79], ["O", 0.5148, 0.9598, 0.563], ["O", 0.1164, 0.1324, 0.7468], ["Y", 0.9949, 0.3186, 0.5849], ["O", 0.1477, 0.7606, 0.8508], ["Ta", 0.0146, 0.6511, 0.8542], ["Ta", 0.5002, 0.5593, 0.8509], ["O", 0.2615, 0.4497, 0.4855], ["O", 0.4913, 0.1629, 0.8991], ["O", 0.6474, 0.6252, 0.4492], ["O", 0.2973, 0.5921, 0.5529], ["Ta", 0.0844, 0.4515, 0.9239], ["O", 0.0761, 0.4512, 0.5474], ["Ta", 0.0975, 0.9718, 0.7445], ["O", 0.8871, 0.3917, 0.4523], ["O", 0.1575, 0.3583, 0.8878], ["O", 0.3768, 0.7477, 0.9532], ["Y", 0.3667, 0.781, 0.5447], ["Ta", 0.344, 0.022, 0.6586], ["O", 0.2297, 0.7225, 0.4906], ["O", 0.2557, 0.1453, 0.866], ["O", 0.7175, 0.7695, 0.7497], ["O", 0.7442, 0.8447, 0.5709], ["O", 0.1366, 0.145, 0.9828], ["O", 0.2391, 0.3357, 0.7961], ["Y", 0.3451, 0.2924, 0.9092], ["O", 0.3227, 0.2749, 0.5857], ["O", 0.9355, 0.9258, 0.7332], ["O", 0.7911, 0.2366, 0.7356], ["O", 0.6325, 0.1426, 0.9836], ["O", 0.401, 0.4268, 0.6593], ["O", 0.6179, 0.0255, 0.7499], ["Ta", 0.5733, 0.6195, 0.6168], ["O", 0.7827, 0.1836, 0.8266], ["Ta", 0.7859, 0.2552, 0.6771], ["Ta", 0.6999, 0.2188, 0.5355], ["O", 0.921, 0.7542, 0.8941], ["O", 0.4299, 0.3833, 0.8555], ["O", 0.9995, 0.8494, 0.5662], ["O", 0.5034, 0.06, 0.6534], ["O", 0.0964, 0.5284, 0.821], ["O", 0.7253, 0.062, 0.5518], ["Ta", 0.2643, 0.7655, 0.7073], ["Ta", 0.4467, 0.0049, 0.9045], ["O", 0.9143, 0.0061, 0.8818], ["Ta", 0.5211, 0.0663, 0.7935], ["O", 0.9404, 0.8168, 0.9779], ["O", 0.7546, 0.836, 0.4804], ["O", 0.813, 0.9932, 0.9494], ["Ta", 0.7563, 0.4432, 0.8965], ["O", 0.1349, 0.3862, 0.636], ["Ta", 0.8294, 0.8104, 0.7058], ["O", 0.4743, 0.7438, 0.6041], ["O", 0.3679, 0.6537, 0.8676], ["O", 0.0029, 0.3375, 0.9611], ["O", 0.336, 0.0191, 0.9511], ["O", 0.4311, 0.3558, 0.7345], ["O", 0.3805, 0.7139, 0.7451], ["O", 0.8882, 0.4127, 0.7844], ["O", 0.1946, 0.9433, 0.6953], ["Y", 0.7536, 0.599, 0.783], ["O", 0.6346, 0.3306, 0.6678], ["O", 0.6839, 0.8598, 0.6762], ["O", 0.4471, 0.3072, 0.9671], ["Ta", 0.2546, 0.7588, 0.907], ["O", 0.609, 0.6611, 0.8261], ["O", 0.2317, 0.4432, 0.9588], ["O", 0.3428, 0.8804, 0.8748], ["Y", 0.3814, 0.1038, 0.5468], ["O", 0.807, 0.3089, 0.5666], ["Ta", 0.8826, 0.7511, 0.5998], ["O", 0.9909, 0.971, 0.4842], ["Y", 0.4123, 0.409, 0.5336], ["Y", 0.6564, 0.9794, 0.6187], ["Ta", 0.9538, 0.8946, 0.9219], ["O", 0.7172, 0.4359, 0.8338], ["O", 0.5586, 0.5962, 0.678], ["O", 0.1693, 0.9803, 0.8019], ["O", 0.2838, 0.181, 0.6734], ["O", 0.9055, 0.3527, 0.6552], ["O", 0.7388, 0.6509, 0.6113], ["Y", 0.7296, 0.0889, 0.8895], ["Y", 0.0273, 0.5289, 0.6737], ["O", 0.5172, 0.4524, 0.4812], ["O", 0.7509, 0.2849, 0.9063], ["O", 0.1024, 0.6229, 0.992], ["O", 0.2953, 0.0091, 0.6059], ["O", 0.393, 0.8582, 0.6796], ["O", 0.191, 0.6459, 0.6788], ["Ta", 0.5436, 0.4375, 0.7008], ["O", 0.5983, 0.6432, 0.9813], ["O", 0.7799, 0.496, 0.9531], ["O", 0.0398, 0.5743, 0.4713], ["O", 0.5822, 0.9448, 0.9257], ["O", 0.1365, 0.1218, 0.4546], ["O", 0.598, 0.5132, 0.8986], ["O", 0.9075, 0.6809, 0.8132], ["O", 0.1442, 0.6153, 0.9088], ["O", 0.8916, 0.6558, 0.7075], ["Ta", 0.4104, 0.3474, 0.7943], ["O", 0.4451, 0.5149, 0.7942], ["O", 0.1611, 0.7969, 0.7548], ["O", 0.5701, 0.2535, 0.7945], ["O", 0.7815, 0.1143, 0.6488], ["O", 0.4274, 0.9267, 0.7812], ["O", 0.3255, 0.2246, 0.4956], ["O", 0.726, 0.229, 0.4783], ["Ta", 0.0601, 0.3957, 0.7869], ["O", 0.542, 0.7627, 0.5174], ["Y", 0.2996, 0.7998, 0.8077], ["Ta", 0.1694, 0.553, 0.5135], ["Ta", 0.1961, 0.153, 0.8129], ["O", 0.5384, 0.2427, 0.5482], ["O", 0.9355, 0.5035, 0.8884], ["Ta", 0.7451, 0.3019, 0.7916], ["O", 0.9758, 0.6202, 0.6124], ["O", 0.5323, 0.4956, 0.5832], ["O", 0.5582, 0.0088, 0.4823], ["O", 0.0484, 0.2395, 0.816], ["O", 0.6578, 0.4534, 0.7446], ["O", 0.3784, 0.8815, 0.4559], ["O", 0.5751, 0.015, 0.8457], ["O", 0.8986, 0.8395, 0.648], ["Ta", 0.0678, 0.9805, 0.5374], ["Ta", 0.6427, 0.8911, 0.5229], ["O", 0.1315, 0.8651, 0.9268], ["Y", 0.546, 0.847, 0.7276], ["Ta", 0.2873, 0.3207, 0.6397], ["O", 0.2314, 0.9551, 0.5319], ["O", 0.0423, 0.127, 0.5629], ["O", 0.0856, 0.433, 0.7322]]}, "structure_after_r2scan": {"lattice_angstrom": [[11.106, 0.0, 0.0], [0.0, 11.106, 0.0], [0.0, 0.0, 31.914]], "sites_fractional": [["Si", 0.0344, 0.0252, 0.435], ["Ge", 0.2493, 0.2349, 0.4375], ["Si", 0.981, 0.4905, 0.4334], ["Ge", 0.2651, 0.7684, 0.4378], ["Si", 0.4806, 0.9729, 0.4349], ["Ge", 0.7819, 0.2824, 0.4278], ["Si", 0.5447, 0.5193, 0.4367], ["Ge", 0.7318, 0.7464, 0.4289], ["Si", 0.1268, 0.3766, 0.3954], ["Ge", 0.388, 0.1265, 0.3926], ["Si", 0.1251, 0.8758, 0.3929], ["Ge", 0.3856, 0.6214, 0.3974], ["Si", 0.6278, 0.3819, 0.3888], ["Ge", 0.8883, 0.1244, 0.3918], ["Si", 0.6129, 0.8754, 0.3879], ["Ge", 0.8829, 0.6316, 0.3902], ["Si", 0.0096, 0.2528, 0.3483], ["Ge", 0.2516, 0.0027, 0.3489], ["Si", 0.0066, 0.7542, 0.3477], ["Ge", 0.2506, 0.5022, 0.3509], ["Si", 0.5065, 0.2516, 0.3479], ["Ge", 0.7483, 0.0029, 0.3488], ["Si", 0.4967, 0.745, 0.3474], ["Ge", 0.7517, 0.5069, 0.3463], ["Si", 0.1223, 0.125, 0.3045], ["Ge", 0.3778, 0.375, 0.3045], ["Si", 0.1223, 0.625, 0.3045], ["Ge", 0.3778, 0.875, 0.3045], ["Si", 0.6223, 0.125, 0.3045], ["Ge", 0.8778, 0.375, 0.3045], ["Si", 0.6223, 0.625, 0.3045], ["Ge", 0.8778, 0.875, 0.3045], ["Si", 0.0027, 0.0, 0.261], ["Ge", 0.2472, 0.25, 0.261], ["Si", 0.0027, 0.5, 0.261], ["Ge", 0.2472, 0.75, 0.261], ["Si", 0.5027, 0.0, 0.261], ["Ge", 0.7472, 0.25, 0.261], ["Si", 0.5027, 0.5, 0.261], ["Ge", 0.7472, 0.75, 0.261], ["Si", 0.1223, 0.375, 0.2175], ["Ge", 0.3778, 0.125, 0.2175], ["Si", 0.1223, 0.875, 0.2175], ["Ge", 0.3778, 0.625, 0.2175], ["Si", 0.6223, 0.375, 0.2175], ["Ge", 0.8778, 0.125, 0.2175], ["Si", 0.6223, 0.875, 0.2175], ["Ge", 0.8778, 0.625, 0.2175], ["Si", 0.0027, 0.25, 0.174], ["Ge", 0.2472, 0.0, 0.174], ["Si", 0.0027, 0.75, 0.174], ["Ge", 0.2472, 0.5, 0.174], ["Si", 0.5027, 0.25, 0.174], ["Ge", 0.7472, 0.0, 0.174], ["Si", 0.5027, 0.75, 0.174], ["Ge", 0.7472, 0.5, 0.174], ["Si", 0.1223, 0.125, 0.1305], ["Ge", 0.3778, 0.375, 0.1305], ["Si", 0.1223, 0.625, 0.1305], ["Ge", 0.3778, 0.875, 0.1305], ["Si", 0.6223, 0.125, 0.1305], ["Ge", 0.8778, 0.375, 0.1305], ["Si", 0.6223, 0.625, 0.1305], ["Ge", 0.8778, 0.875, 0.1305], ["Si", 0.0011, 0.0023, 0.0861], ["Ge", 0.2508, 0.2493, 0.0889], ["Si", 0.9923, 0.5016, 0.0887], ["Ge", 0.25, 0.7507, 0.0875], ["Si", 0.5023, 0.9969, 0.0857], ["Ge", 0.7491, 0.252, 0.0847], ["Si", 0.5012, 0.4972, 0.0862], ["Ge", 0.7359, 0.7561, 0.0848], ["Si", 0.1105, 0.3665, 0.0504], ["Ge", 0.387, 0.1332, 0.0449], ["Si", 0.1268, 0.8767, 0.0447], ["Ge", 0.3723, 0.6194, 0.0431], ["Si", 0.6159, 0.3728, 0.0405], ["Ge", 0.8773, 0.1233, 0.0395], ["Si", 0.6015, 0.8687, 0.0348], ["Ge", 0.8645, 0.6231, 0.0447], ["Si", 0.0281, 0.2341, 0.001], ["Ge", 0.2395, 0.0289, 0.003], ["Si", 0.0146, 0.7307, 0.0098], ["Ge", 0.2115, 0.5079, 0.0084], ["Si", 0.5237, 0.2267, 0.9962], ["Ge", 0.7315, 0.0096, 0.9964], ["Si", 0.4807, 0.7195, 0.9899], ["Ge", 0.7086, 0.5296, 0.9984], ["O", 0.3566, 0.1333, 0.7927], ["O", 0.4991, 0.9485, 0.5584], ["O", 0.1051, 0.1004, 0.7412], ["Y", 0.987, 0.308, 0.579], ["O", 0.1326, 0.7397, 0.8514], ["Ta", 0.9987, 0.6288, 0.854], ["Ta", 0.483, 0.534, 0.8505], ["O", 0.2596, 0.4587, 0.4821], ["O", 0.4507, 0.1135, 0.884], ["O", 0.6468, 0.6198, 0.4457], ["O", 0.2874, 0.5895, 0.5531], ["Ta", 0.0731, 0.4296, 0.9237], ["O", 0.0719, 0.4409, 0.5421], ["Ta", 0.0807, 0.9404, 0.7419], ["O", 0.8826, 0.3923, 0.4503], ["O", 0.1439, 0.336, 0.887], ["O", 0.3741, 0.7391, 0.9511], ["Y", 0.3564, 0.7814, 0.5494], ["Ta", 0.3176, 0.9676, 0.6514], ["O", 0.2251, 0.7266, 0.4904], ["O", 0.213, 0.1234, 0.8632], ["O", 0.7069, 0.7386, 0.7467], ["O", 0.7293, 0.8216, 0.5662], ["O", 0.1308, 0.1396, 0.9831], ["O", 0.2261, 0.3117, 0.7915], ["Y", 0.3249, 0.2551, 0.9063], ["O", 0.3136, 0.2479, 0.5765], ["O", 0.9187, 0.8968, 0.729], ["O", 0.7819, 0.2146, 0.7318], ["O", 0.627, 0.1301, 0.9809], ["O", 0.3953, 0.3683, 0.6554], ["O", 0.5926, 0.0038, 0.7439], ["Ta", 0.5717, 0.6057, 0.6163], ["O", 0.785, 0.1697, 0.8227], ["Ta", 0.7774, 0.2304, 0.673], ["Ta", 0.6948, 0.2025, 0.5316], ["O", 0.9102, 0.7335, 0.895], ["O", 0.4098, 0.3561, 0.8544], ["O", 0.9897, 0.8366, 0.5614], ["O", 0.4707, 0.0232, 0.6436], ["O", 0.0837, 0.5116, 0.8184], ["O", 0.7099, 0.0439, 0.5481], ["Ta", 0.2501, 0.7311, 0.7088], ["Ta", 0.4255, 0.969, 0.9092], ["O", 0.9121, 0.9832, 0.8788], ["Ta", 0.518, 0.0415, 0.7929], ["O", 0.9352, 0.8119, 0.9782], ["O", 0.7431, 0.834, 0.4763], ["O", 0.8068, 0.9806, 0.947], ["Ta", 0.7438, 0.4203, 0.8947], ["O", 0.1301, 0.3613, 0.6295], ["Ta", 0.8134, 0.7825, 0.7014], ["O", 0.4919, 0.7433, 0.6034], ["O", 0.3493, 0.6296, 0.8661], ["O", 0.9896, 0.3227, 0.9618], ["O", 0.3217, 0.0097, 0.954], ["O", 0.4171, 0.3327, 0.7336], ["O", 0.3662, 0.6867, 0.7482], ["O", 0.8765, 0.3971, 0.7805], ["O", 0.1764, 0.9024, 0.6931], ["Y", 0.735, 0.5746, 0.7839], ["O", 0.6303, 0.3113, 0.6645], ["O", 0.6624, 0.827, 0.6743], ["O", 0.4447, 0.2771, 0.9585], ["Ta", 0.2402, 0.7326, 0.9076], ["O", 0.5903, 0.6388, 0.8262], ["O", 0.2185, 0.431, 0.9581], ["O", 0.3297, 0.857, 0.8753], ["Y", 0.3879, 0.0974, 0.5304], ["O", 0.7981, 0.2934, 0.5632], ["Ta", 0.8755, 0.7367, 0.5952], ["O", 0.9887, 0.9727, 0.4809], ["Y", 0.4057, 0.4054, 0.5293], ["Y", 0.6346, 0.9468, 0.616], ["Ta", 0.9466, 0.8764, 0.9211], ["O", 0.7065, 0.4132, 0.8316], ["O", 0.5347, 0.5671, 0.6753], ["O", 0.1556, 0.9551, 0.7985], ["O", 0.2447, 0.1273, 0.6561], ["O", 0.8974, 0.3273, 0.65], ["O", 0.7372, 0.627, 0.6091], ["Y", 0.7296, 0.0645, 0.8853], ["Y", 0.0195, 0.5027, 0.6684], ["O", 0.5158, 0.4507, 0.4789], ["O", 0.7386, 0.2619, 0.9034], ["O", 0.1062, 0.6267, 0.9903], ["O", 0.2716, 0.8976, 0.6038], ["O", 0.3807, 0.8256, 0.6828], ["O", 0.1857, 0.6114, 0.6778], ["Ta", 0.5294, 0.4086, 0.698], ["O", 0.5943, 0.6339, 0.9776], ["O", 0.768, 0.4783, 0.9502], ["O", 0.0348, 0.5769, 0.4694], ["O", 0.5762, 0.9267, 0.9225], ["O", 0.1335, 0.1238, 0.4488], ["O", 0.5832, 0.485, 0.8965], ["O", 0.8889, 0.6585, 0.8137], ["O", 0.1281, 0.5942, 0.9076], ["O", 0.8826, 0.6328, 0.6991], ["Ta", 0.3996, 0.3177, 0.7934], ["O", 0.4425, 0.4844, 0.7936], ["O", 0.1437, 0.7668, 0.7547], ["O", 0.5622, 0.2289, 0.7923], ["O", 0.7575, 0.0894, 0.6454], ["O", 0.423, 0.8986, 0.7859], ["O", 0.3252, 0.2319, 0.4865], ["O", 0.732, 0.2142, 0.4753], ["Ta", 0.0497, 0.3792, 0.7834], ["O", 0.522, 0.7584, 0.5116], ["Y", 0.2831, 0.7789, 0.8083], ["Ta", 0.1642, 0.5543, 0.5121], ["Ta", 0.1781, 0.1298, 0.8086], ["O", 0.5336, 0.2386, 0.5403], ["O", 0.9244, 0.4815, 0.8862], ["Ta", 0.738, 0.2825, 0.7876], ["O", 0.9732, 0.6096, 0.6088], ["O", 0.52, 0.4909, 0.5811], ["O", 0.5436, 0.0102, 0.4799], ["O", 0.0314, 0.2203, 0.8082], ["O", 0.6456, 0.4295, 0.7414], ["O", 0.365, 0.8928, 0.4499], ["O", 0.6139, 0.9907, 0.8355], ["O", 0.8776, 0.8264, 0.6432], ["Ta", 0.06, 0.9726, 0.5347], ["Ta", 0.6303, 0.8792, 0.5188], ["O", 0.1239, 0.8447, 0.926], ["Y", 0.5317, 0.8171, 0.7299], ["Ta", 0.2746, 0.2786, 0.6314], ["O", 0.2248, 0.9656, 0.5281], ["O", 0.0284, 0.1165, 0.5605], ["O", 0.0731, 0.4144, 0.7284]]}, "definitions": "The barrier for holes is the channel's valence edge less the insulator's, and that for electrons is the insulator's conduction edge less the channel's. By our own rule, the glass's valence edge passes over one filled level for every 20 anions, which in oxides usually puts it 0.2 to 0.7 eV under the highest, and with nitrogen can put it further. Its conduction edge passes over up to as many empty levels that are spread over fewer than ten atoms.", "run_times": ["r²SCAN and HSE06 on the channel's crystal in our DFT code (8 atoms): 40 s on 16 vCPUs (AMD EPYC).", "melt, quench and vibrations of the glass with PET-MAD, 6 runs (96 atoms): 1,650 to 1,811 s each on 4 vCPUs (AMD EPYC).", "r²SCAN relaxation of the glass in our DFT code, 6 runs (96 atoms): 253 to 549 s each on 16 vCPUs (AMD EPYC, Intel Xeon).", "levels of the glass in our DFT code, once with HSE06 and twice with dielectric-dependent PBE0, 6 runs (96 atoms): 205 to 773 s each on 16 vCPUs (AMD EPYC, Intel Xeon).", "melt and quench of the insulator on the channel with PET-MAD, 10 runs (219 atoms): 651 to 1,032 s each on 16 vCPUs (AMD EPYC, Intel Xeon).", "r²SCAN relaxation of the stack in our DFT code, 10 runs (219 atoms): 188 to 1,100 s each on 16 vCPUs (AMD EPYC, Intel Xeon)."]}